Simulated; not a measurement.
{"material": "amorphous SiO₂/largely crystalline HfO₂ with an oxide layer of 75% B and 25% In", "family": "dipole layers between amorphous silica and largely crystalline hafnia", "design": {"dopant": "B", "codopant": "In", "share": 25}, "added_cations_1e14_per_cm2": {"B": 5.44, "In": 1.81}, "method": "Learned potentials made this structure. NEP89 quenched the two films, and PET-MAD relaxed them, and then, with every mass set to 25 u, melted the middle of the stack at 5000 K, held it at 3200 K for 4.5 ps, cooled it to 1400 K in 9 ps and then to 100 K, and relaxed it. r²SCAN at 500 eV (PAW, Γ point, dipole correction) then relaxed it for up to 12 steps, towards 0.12 eV/Å. Atoms tagged 0 stayed where the potentials put them, and those tagged 2 moved as one body. The undoped stacks' and crystalline oxides' values were calculated beforehand in the DFT code, with the same PAW files. A threshold shift is the vacuum step of a blank, which is the same stack with a layer of HfO₂, less this stack's.", "check_against_measurements": "This method missed its check: for six elements, differences between mean shifts were 0.32 V off, where 0.25 was allowed and predicting no change gives 0.44. That supports a large change's direction, and not its size. The other quantities are unchecked. No measured shift was compared for B. No measured shift was compared for In.", "limits": "There is no silicon channel, gate metal or fixed charge, and the layer was put at the interface by hand. The potentials have no explicit long-range electrostatics. PET-MAD's energies favour large dipoles more than r²SCAN's do, so it probably exaggerates differences between layers. The slab's free faces can set its gap. The melt's height is fixed by an assumed volume for each oxide, which the added thickness mostly repeats.", "note": "This is one small glass. Its step scatters from glass to glass by 0.6 to 1.2 V, depending on the layer, so only the mean of many is a prediction. A state's shares are as the DFT code divides it among the atoms, and another division would give other shares.", "zero_of_the_shifts": "The blank only adds HfO₂ to HfO₂, which should shift nothing, yet its vacuum step lies 0.26 ± 0.05 V from that of the stack with no layer, for an unknown cause. So the zero of these shifts is unsure by about that much, and those from the blank were mostly more negative than the measured ones. This layer's mean shift is negative from the blank and positive from the stack with no layer, so the calculation doesn't show which way it moves a threshold.", "threshold_shift_of_all_cells_V": {"mean": -0.153, "standard_error": 0.076, "cells": 126, "mean_from_the_stack_with_no_layer": 0.111}, "r2SCAN": {"vacuum_step_hafnia_less_silica_eV": 1.605, "slab_gap_eV": 2.433, "highest_filled_state_shares": {"Si": 0.0, "O": 0.95, "Hf": 0.05, "B": 0.0, "In": 0.0}, "lowest_empty_state_shares": {"Si": 0.35, "O": 0.65, "Hf": 0.0, "B": 0.0, "In": 0.0}, "threshold_shift_V": -3.438, "largest_force_left_eV_per_angstrom": 0.077, "dopants": {"B": {"effective_coordination_number": 2.78, "oxygen_bond_angstrom": 1.351, "share_of_its_oxygens_on_Si": 0.31, "share_of_its_oxygens_on_Hf": 0.56}, "In": {"effective_coordination_number": 4.83, "oxygen_bond_angstrom": 2.129, "share_of_its_oxygens_on_Si": 0.09, "share_of_its_oxygens_on_Hf": 0.82}}, "Si_O_Si_bridges": 42, "oxygens_on_one_Si": 11, "O_O_bonds": 0}, "structure_from_the_learned_potentials": {"cell_angstrom": [10.5, 10.5, 29.0], "elements": "Si O O O O Si O Si O O O O O O O O Si O O O O Si Si O Si Si Si Si O O O O O O O O O Si O O O Si Si O O O Si O Si Si Si Si O O Si O O O O O O O Si Si O O Si Si O Si O O Hf O O O Hf O O Hf O Hf Hf Hf O O O Hf Hf Hf O O O O O O O O O O O Hf O Hf Hf O O O Hf Hf O Hf O Hf O O O O O Hf Hf O O O O O Hf O O O O Hf Hf O Hf O O O O O O O Hf Hf O B B O O O O O O B O In B O B In O O B O", "tags": "11111001100110100000000001110111011111111100100110011011011010110000000121211111112121121212121212212222112111111121222221222111221221112222122211111111111111111111", "positions_angstrom": [[2.412, 9.74, 11.04], [6.979, 4.646, 12.009], [10.202, 10.112, 12.63], [2.011, 8.317, 10.36], [3.89, 10.254, 10.533], [8.188, 0.898, 6.939], [1.486, 5.811, 5.29], [4.081, 3.673, 13.002], [0.265, 7.048, 11.935], [5.612, 6.841, 7.286], [10.018, 4.666, 8.549], [8.35, 3.541, 10.073], [8.988, 5.506, 13.343], [2.063, 1.444, 7.91], [8.831, 9.293, 10.47], [3.98, 1.221, 5.961], [5.26, 0.381, 6.532], [0.76, 6.857, 7.605], [5.217, 0.581, 8.132], [10.128, 4.132, 6.043], [8.543, 2.496, 7.265], [6.962, 6.324, 8.085], [1.515, 7.2, 6.199], [6.756, 0.891, 6.127], [4.861, 9.972, 9.241], [1.597, 6.934, 11.066], [9.9, 3.168, 10.033], [0.866, 9.742, 13.715], [9.312, 0.175, 5.964], [4.682, 5.147, 12.631], [8.722, 6.104, 10.803], [2.748, 6.636, 12.121], [3.102, 7.544, 6.413], [2.191, 9.658, 12.651], [5.155, 2.541, 12.709], [2.742, 3.42, 12.06], [6.264, 9.445, 9.864], [1.237, 3.536, 12.636], [1.398, 0.266, 10.298], [10.356, 1.89, 9.207], [6.591, 5.468, 9.431], [7.727, 4.466, 13.471], [1.259, 4.335, 6.003], [4.125, 8.691, 8.547], [1.457, 5.77, 9.91], [7.865, 5.227, 7.219], [2.407, 1.551, 6.28], [8.476, 8.046, 12.691], [9.235, 6.684, 12.261], [0.943, 5.465, 8.426], [9.067, 4.085, 7.298], [7.755, 9.178, 9.276], [8.015, 2.907, 13.609], [0.387, 9.993, 7.829], [8.776, 9.558, 12.105], [0.391, 8.523, 14.624], [1.448, 0.438, 5.584], [1.238, 0.4, 14.842], [6.782, 5.018, 14.659], [7.754, 7.709, 8.518], [0.226, 3.577, 11.316], [8.077, 10.421, 8.284], [7.602, 4.956, 10.592], [4.097, 6.579, 12.956], [0.643, 8.482, 5.646], [5.111, 9.277, 6.207], [0.287, 9.986, 6.206], [4.492, 8.036, 7.091], [2.027, 2.975, 5.546], [0.948, 0.635, 8.83], [1.867, 4.512, 7.506], [1.132, 4.785, 13.655], [8.395, 9.687, 22.172], [1.202, 8.178, 17.497], [4.514, 9.68, 23.658], [3.529, 9.731, 20.076], [10.135, 0.469, 19.323], [8.97, 6.564, 16.373], [9.258, 4.657, 17.869], [1.928, 4.513, 15.438], [6.754, 4.232, 16.949], [6.573, 1.455, 13.542], [0.56, 0.926, 23.269], [2.31, 9.642, 18.445], [7.28, 0.938, 21.889], [3.261, 6.16, 19.957], [5.394, 6.025, 16.246], [5.812, 0.933, 23.282], [7.309, 4.486, 18.96], [3.152, 6.171, 22.178], [3.865, 3.454, 17.524], [1.706, 9.673, 23.696], [5.838, 3.062, 19.291], [4.515, 6.175, 23.659], [3.663, 0.798, 18.044], [1.707, 6.17, 23.696], [3.514, 7.931, 18.197], [6.96, 6.187, 23.71], [1.71, 2.672, 23.695], [8.529, 10.035, 20.106], [4.565, 4.43, 21.694], [0.563, 7.924, 23.273], [4.561, 0.928, 21.697], [0.562, 4.423, 23.272], [2.19, 2.309, 18.162], [1.123, 0.645, 17.76], [4.518, 2.682, 23.651], [6.396, 0.715, 18.193], [10.324, 4.24, 19.652], [7.464, 9.465, 18.521], [3.596, 3.814, 14.543], [4.963, 0.729, 19.666], [8.534, 5.974, 20.008], [1.99, 6.481, 18.22], [9.808, 0.938, 21.685], [3.322, 2.51, 20.026], [9.812, 7.932, 21.689], [4.565, 7.923, 21.7], [9.765, 9.687, 23.643], [5.811, 4.433, 23.284], [8.398, 6.186, 22.178], [0.59, 5.522, 16.637], [7.283, 7.935, 21.892], [6.96, 2.684, 23.704], [6.957, 9.684, 23.701], [5.972, 9.52, 20.03], [4.16, 4.312, 19.469], [5.735, 5.695, 19.432], [2.034, 0.923, 21.881], [9.766, 6.181, 23.651], [8.54, 3.156, 19.914], [8.396, 2.687, 22.173], [3.151, 9.674, 22.179], [9.126, 10.182, 17.497], [5.0, 7.733, 19.523], [1.839, 4.376, 18.684], [9.809, 4.435, 21.688], [2.038, 7.922, 21.888], [7.282, 4.44, 21.893], [2.034, 4.423, 21.882], [0.537, 2.369, 19.472], [9.768, 2.683, 23.645], [5.813, 7.93, 23.286], [3.15, 2.675, 22.174], [5.223, 10.155, 13.423], [1.172, 1.742, 14.781], [9.451, 6.897, 19.399], [6.135, 1.483, 15.368], [6.314, 7.948, 18.078], [1.423, 2.588, 15.883], [0.928, 9.681, 19.858], [3.914, 6.875, 14.526], [0.263, 6.352, 19.428], [9.71, 5.602, 16.913], [3.06, 5.926, 16.463], [5.577, 2.303, 17.07], [6.365, 5.099, 15.95], [9.062, 7.916, 18.677], [5.158, 9.034, 12.933], [9.924, 8.453, 16.515], [7.667, 0.11, 12.509], [5.056, 7.843, 12.435], [4.179, 6.3, 15.751], [0.858, 2.25, 13.534]]}, "structure_after_r2SCAN": {"cell_angstrom": [10.5, 10.5, 29.0], "elements": "Si O O O O Si O Si O O O O O O O O Si O O O O Si Si O Si Si Si Si O O O O O O O O O Si O O O Si Si O O O Si O Si Si Si Si O O Si O O O O O O O Si Si O O Si Si O Si O O Hf O O O Hf O O Hf O Hf Hf Hf O O O Hf Hf Hf O O O O O O O O O O O Hf O Hf Hf O O O Hf Hf O Hf O Hf O O O O O Hf Hf O O O O O Hf O O O O Hf Hf O Hf O O O O O O O Hf Hf O B B O O O O O O B O In B O B In O O B O", "tags": "11111001100110100000000001110111011111111100100110011011011010110000000121211111112121121212121212212222112111111121222221222111221221112222122211111111111111111111", "positions_angstrom": [[2.421, 9.676, 10.996], [6.955, 4.585, 11.922], [10.302, 9.843, 12.525], [2.025, 8.251, 10.309], [3.876, 10.249, 10.493], [8.188, 0.898, 6.939], [1.486, 5.811, 5.29], [4.076, 3.349, 12.597], [0.292, 6.9, 11.852], [5.612, 6.841, 7.286], [10.018, 4.666, 8.549], [8.288, 3.469, 9.947], [9.061, 5.26, 13.192], [2.063, 1.444, 7.91], [8.91, 9.157, 10.383], [3.98, 1.221, 5.961], [5.26, 0.381, 6.532], [0.76, 6.857, 7.605], [5.217, 0.581, 8.132], [10.128, 4.132, 6.043], [8.543, 2.496, 7.265], [6.962, 6.324, 8.085], [1.515, 7.2, 6.199], [6.756, 0.891, 6.127], [4.861, 9.972, 9.241], [1.662, 6.864, 11.054], [9.832, 3.084, 10.004], [0.944, 9.452, 13.625], [9.312, 0.175, 5.964], [4.529, 4.84, 12.082], [8.751, 5.975, 10.699], [2.785, 6.63, 12.15], [3.102, 7.544, 6.413], [2.28, 9.521, 12.59], [5.187, 2.265, 12.225], [2.666, 3.006, 11.798], [6.277, 9.45, 9.854], [1.239, 3.24, 12.528], [1.398, 0.221, 10.279], [10.321, 1.841, 9.151], [6.55, 5.45, 9.393], [7.775, 4.251, 13.317], [1.259, 4.335, 6.003], [4.125, 8.691, 8.547], [1.544, 5.71, 9.88], [7.865, 5.227, 7.219], [2.407, 1.551, 6.28], [8.494, 7.849, 12.598], [9.281, 6.496, 12.181], [0.943, 5.465, 8.426], [9.067, 4.085, 7.298], [7.767, 9.166, 9.264], [8.022, 2.681, 13.298], [0.387, 9.993, 7.829], [8.868, 9.347, 12.023], [0.504, 8.168, 14.431], [1.448, 0.438, 5.584], [1.258, 0.105, 14.74], [6.816, 4.748, 14.491], [7.754, 7.709, 8.518], [0.145, 3.447, 11.286], [8.077, 10.421, 8.284], [7.575, 4.888, 10.513], [4.246, 6.28, 12.688], [0.643, 8.482, 5.646], [5.111, 9.277, 6.207], [0.287, 9.986, 6.206], [4.492, 8.036, 7.091], [2.027, 2.975, 5.546], [0.948, 0.635, 8.83], [1.867, 4.512, 7.506], [1.275, 4.492, 13.525], [8.524, 9.266, 21.87], [1.335, 7.788, 17.209], [4.644, 9.259, 23.357], [3.648, 9.359, 19.768], [10.264, 0.089, 19.085], [9.102, 6.103, 16.074], [9.42, 4.227, 17.592], [2.162, 4.156, 15.27], [6.934, 3.77, 16.691], [6.565, 1.24, 13.222], [0.69, 0.504, 22.967], [2.426, 9.263, 18.155], [7.409, 0.517, 21.587], [3.41, 5.764, 19.656], [5.481, 5.551, 16.217], [5.941, 0.511, 22.981], [7.464, 4.047, 18.708], [3.282, 5.75, 21.876], [3.939, 3.131, 17.172], [1.835, 9.252, 23.395], [5.945, 2.639, 18.98], [4.644, 5.753, 23.358], [3.8, 0.437, 17.723], [1.836, 5.749, 23.395], [3.655, 7.548, 17.925], [7.089, 5.765, 23.409], [1.839, 2.25, 23.394], [8.656, 9.627, 19.804], [4.694, 4.009, 21.393], [0.692, 7.502, 22.972], [4.69, 0.507, 21.395], [0.691, 4.002, 22.971], [2.307, 1.929, 17.907], [1.228, 0.276, 17.513], [4.647, 2.261, 23.35], [6.508, 0.297, 17.856], [10.483, 3.844, 19.386], [7.588, 9.073, 18.226], [3.741, 3.494, 14.17], [5.093, 0.317, 19.379], [8.692, 5.544, 19.709], [2.129, 6.117, 17.953], [9.937, 0.516, 21.384], [3.462, 2.112, 19.722], [9.941, 7.51, 21.388], [4.694, 7.501, 21.398], [9.894, 9.265, 23.342], [5.94, 4.012, 22.983], [8.527, 5.765, 21.876], [0.745, 5.125, 16.372], [7.412, 7.513, 21.59], [7.09, 2.263, 23.403], [7.086, 9.263, 23.4], [6.1, 9.113, 19.732], [4.297, 3.924, 19.204], [5.894, 5.267, 19.176], [2.163, 0.502, 21.579], [9.895, 5.76, 23.349], [8.689, 2.713, 19.62], [8.525, 2.266, 21.872], [3.28, 9.253, 21.878], [9.234, 9.786, 17.191], [5.153, 7.316, 19.236], [1.974, 4.0, 18.396], [9.938, 4.013, 21.387], [2.167, 7.5, 21.586], [7.412, 4.019, 21.592], [2.163, 4.001, 21.581], [0.699, 1.985, 19.247], [9.897, 2.262, 23.344], [5.943, 7.509, 22.985], [3.28, 2.253, 21.873], [5.354, 9.809, 13.034], [1.202, 1.441, 14.647], [9.598, 6.487, 19.124], [6.072, 1.234, 15.004], [6.456, 7.534, 17.788], [1.548, 2.263, 15.71], [1.04, 9.266, 19.556], [4.446, 6.493, 14.256], [0.412, 5.959, 19.147], [9.862, 5.164, 16.635], [3.172, 5.726, 16.073], [5.626, 1.892, 16.821], [6.479, 4.706, 15.809], [9.189, 7.493, 18.389], [5.335, 8.678, 12.562], [10.01, 8.016, 16.314], [7.792, -0.061, 12.355], [5.235, 7.485, 12.058], [4.407, 5.957, 15.524], [0.829, 1.954, 13.409]]}, "run_times": ["melt and quench of 2 cells with the learned potential PET-MAD, 64 runs (164 atoms): 2,029 to 5,369 s each on 4 vCPUs (AMD EPYC, Intel Xeon).", "r²SCAN relaxation, 127 runs (164 atoms): 110 to 740 s each on 16 vCPUs (AMD EPYC, Intel Xeon).", "HSE06 single point, 4 runs (164 atoms): 589 to 679 s each on 16 vCPUs (AMD EPYC)."]}